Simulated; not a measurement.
{"formula": "MnRu5Ga4", "space_group": "P4/mmm", "property": "orbital make-up of the electronic states", "method": {"name": "r²SCAN, with Löwdin's projections of the states", "program": "our DFT code", "known_error": "In our tests on 61 crystals, our DFT code and VASP agreed within 0.05 eV on a centre and 1 point on a share nine times in ten, but another choice of orbitals often changes a share by 10 to 60% of itself, and typically moves a centre by 0.1 eV, or by 0.3 for an early metal's d and 0.7 for a metal's p."}, "notes": ["Our DFT code projects the states on free atoms' orbitals, made orthogonal by Löwdin's method, and our own script averages over energy, so counts and shares are approximate.", "A shell's centre is the mean energy of the middle 80% of its filled states, over all its element's atoms, and its marks are the means around their 10% and 90% points. Its count includes its share of the bonds, so a formally empty shell has one too.", "Energies are from the Fermi level, and states are counted down to −12 eV, or −17 for Ga 4s and Ga 4p. A shell may have gaps between its marks, so its centre is a mean and needn't be a level. Weight in a distant band can pull a mark far out, and the centre too.", "Densities of states are of both spins, and are converged to about 5%, except beside narrow peaks and in dips. Those at the Fermi level are averaged over about 0.1 eV, so beside a steep edge they take in its tail.", "The rest of the states lies in shells that aren't named, such as most elements' outer s, or in no orbital, as between the atoms. Most metals' empty p shells aren't projected on, so their neighbours' counts and shares take in part of that weight.", "The remaining notes are on the crystal's structure and ground state.", "r²SCAN can give a metal moments that are too large, or that the real one lacks, and can choose the wrong order."], "caution": "The crystal's structure or ground state is in some doubt; see the notes after the results.", "structure": {"cell": {"a": 2.998, "c": 14.951}, "sites": [["Mn", "1a", 0, 0, 0], ["Ru", "1d", 0.5, 0.5, 0.5], ["Ru", "2h", 0.5, 0.5, 0.0986], ["Ru", "2h", 0.5, 0.5, 0.2983], ["Ga", "2g", 0, 0, 0.2004], ["Ga", "2g", 0, 0, 0.3997]], "relaxed_in": "r²SCAN", "starting_structure": "a calculated one from the Alexandria database"}, "values": {"filled_shells": {"Mn 3d": {"electrons_per_atom": 5.5, "centre_eV": -2.91, "lower_mark_eV": -4.7, "upper_mark_eV": -1.1}, "Ru 4d": {"electrons_per_atom": 7.5, "centre_eV": -2.3, "lower_mark_eV": -5.0, "upper_mark_eV": -0.5}, "Ga 4s": {"electrons_per_atom": 1.0, "centre_eV": -7.52, "lower_mark_eV": -9.6, "upper_mark_eV": -4.3}, "Ga 4p": {"electrons_per_atom": 2.1, "centre_eV": -4.01, "lower_mark_eV": -8.0, "upper_mark_eV": -1.1}}, "states_at_the_fermi_level_per_eV_per_atom": 0.64, "mean_states_per_eV_per_atom_in_ranges_from_the_fermi_level": {"−1.5 to 0 eV": 1.09, "−0.3 to 0 eV": 0.69, "0 to 0.3 eV": 0.62, "0 to 1.5 eV": 0.41}, "shares_at_the_fermi_level_percent": {"Ru 4d": 84, "Ga 4p": 8, "Mn 3d": 4, "the rest": 4}, "states_at_the_fermi_level_per_eV_per_atom_of_its_element": {"Mn 3d": 0.29, "Ru 4d": 1.07, "Ga 4s": 0.007, "Ga 4p": 0.12}}, "ground_state": {"method": "r²SCAN", "program": "our DFT code", "energy_above_hull_meV_per_atom": 30, "magnetic_order": "antiferromagnetic", "kind_of_order_is_decided_in_this_method": false}, "notes_on_the_results": {"notes": ["Within 1.5 eV of the Fermi level the density of states, per eV and atom and averaged over about 0.1 eV, is highest (1.34) at −1.35 eV. It stays above half of that from −2.43 to −0.12 eV, which reaches beyond those 1.5 eV. Within 1.5 eV of the Fermi level it is lowest (0.23) at +0.95 eV.", "The remaining notes are on the crystal's structure and ground state.", "The magnetic order is undecided, since the lowest states are too close to rank with confidence."]}, "run_times": {"this_property": ["Our DFT code, r²SCAN single point with density of states (20 atoms, 432 k-points, 1,452-point k-mesh for the density of states, spin-polarised): 2.4 min on 16 vCPUs (AMD EPYC)."]}}